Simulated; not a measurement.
{"formula": "YMgAl", "space_group": "P6_3/mmc", "property": "Bader charges", "method": {"name": "r²SCAN, with Bader's analysis of the density", "program": "our DFT code", "known_error": "In our tests on over 100 crystals, our DFT code's and VASP's mean charges of an element differed by 0.01 e in the median, and by about 0.3 e at most, in perchlorates, where our DFT code's match a calculation with all the electrons."}, "notes": ["A Bader charge is not an oxidation state: in a salt it's usually smaller, and in an alloy it also counts how the atoms share the space.", "Our own script averages the atoms' charges, and gives any maximum of the density on a bond between two like atoms of a non-metal or metalloid to those atoms.", "Electrons between the atoms, as in an electride, count as an atom's unless the density has a maximum there."], "values": {"mean_charges_e": {"Y": 1.28, "Mg": 1.32, "Al": -2.59}, "mean_basin_volumes_Å3": {"Y": 18.5, "Mg": 8.8, "Al": 41.4}}, "structure": {"cell": {"a": 5.072, "c": 6.176}, "sites": [["Y", "2c", "1/3", "2/3", 0.25], ["Mg", "2a", 0, 0, 0], ["Al", "2d", "1/3", "2/3", 0.75]], "relaxed_in": "r²SCAN", "starting_structure": "a calculated one from the Alexandria database"}, "ground_state": {"method": "r²SCAN", "program": "our DFT code", "energy_above_hull_meV_per_atom": 45, "magnetic_order": "none"}, "notes_on_the_results": {"notes": ["The remaining notes are on the crystal's structure and ground state.", "The crystal lies 45 meV per atom above another structure of this formula, one from the Materials Project in space group P-62m."]}, "run_times": {"this_property": ["Our DFT code, r²SCAN single point with Bader charges (6 atoms, 800 k-points): 15 s on 4 vCPUs (Intel Xeon)."]}}